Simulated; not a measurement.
{"formula": "TlAlBr4", "space_group": "P2/c", "property": "spin–orbit splittings at the band edges", "method": {"name": "r²SCAN with spin–orbit coupling", "program": "dft", "known_error": "In our tests on 11 semiconductors with no atom heavier than tellurium, r²SCAN's split-off energies were typically 5% under the measured ones (in Carrier and Wei, arXiv:cond-mat/0403409), while its gaps are usually too narrow, and its spin splittings have had only one test against measurement (Sakano et al., arXiv:1205.3005)."}, "notes": ["The bands, and so the gap, were made self-consistent with spin–orbit coupling, with no atom moved.", "The crystal has an inversion, which with time reversal keeps every level twofold, so no band's spins are split.", "The ground state's gap with the coupling is from another run, whose band edges were sought in another way.", "Coordinates of k are in the reciprocal axes of the conventional cell.", "The remaining notes are on the crystal's structure and ground state.", "Without spin–orbit coupling, the gap in r²SCAN+rVV10 of a halide of Tl or Pb is typically about 10% too narrow.", "With spin–orbit coupling a gap in r²SCAN+rVV10 is usually too narrow, so it needn't be nearer the real one than the gap without."], "values": {"r²SCAN_gap_without_the_coupling_eV": 4.48, "r²SCAN_gap_with_the_coupling_eV": 4.08, "valence_top_at": "Γ", "conduction_bottom_at": "near k = (0.08, 0, 0.33)", "valence_spin_splitting_meV": 0, "valence_spin_splitting_coefficient_α_eV_Å": 0, "conduction_spin_splitting_meV": 0, "conduction_spin_splitting_coefficient_α_eV_Å": 0}, "structure": {"cell": {"a": 8.583, "b": 7.377, "c": 13.104, "beta": 106.31}, "sites": [["Tl", "2e", 0, 0.1061, 0.25], ["Tl", "2f", 0.5, 0.6372, 0.25], ["Al", "4g", 0.2885, 0.2162, 0.0468], ["Br", "4g", 0.1545, 0.4264, 0.123], ["Br", "4g", 0.2019, 0.2554, 0.864], ["Br", "4g", 0.2168, 0.0704, 0.5892], ["Br", "4g", 0.436, 0.2654, 0.3933]], "relaxed_in": "r²SCAN+rVV10", "starting_structure": "a calculated one from the Materials Project"}, "ground_state": {"method": "r²SCAN+rVV10", "program": "dft", "energy_above_hull_meV_per_atom": 0, "magnetic_order": "none"}, "notes_on_the_results": {"notes": ["Without the coupling, neither edge is a threefold level that lies clear of the other bands, so no split-off energy is given."]}, "run_times": {"this_property": ["r²SCAN single point (24 atoms, 12 k-points): 13 s on 4 vCPUs (AMD EPYC).", "r²SCAN single point (24 atoms, 60 k-points): 9 s on 16 vCPUs (AMD EPYC).", "r²SCAN single point with band energies, 2 runs (24 atoms, 12 k-points): 8 s (bands at 16 k-points) and 14 s (bands at 59 k-points) on 16 vCPUs (AMD EPYC).", "r²SCAN+SOC single point with band energies (24 atoms, 12 k-points, with a search for the band edges over many further k-points): 21 s on 16 vCPUs (AMD EPYC).", "Together these used 15 vCPU-minutes."]}}